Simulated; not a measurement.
{"formula": "BaGe6", "space_group": "Cmcm", "property": "plasma frequency and Fermi velocity", "method": {"name": "r²SCAN", "program": "The DFT code and BoltzTraP2 26.3.1", "known_error": "In our tests on 28 metals, its plasma frequencies missed the measured ones by 13% in the median and were mostly too high, most of all in the magnets Fe and FeSn, at 1.7 and 2.6 times the measured."}, "notes": ["BoltzTraP2 interpolated the bands from 124 irreducible k-points. The sums over the Fermi surface are at 300 K, without spin–orbit coupling. The plasma frequency is Drude's, unscreened. All electrons are taken to have one mean free path λ, which isn't calculated. Correlations that make electrons heavier are left out."], "caution": "Some of these results are doubtful; see the notes after them.", "structure": {"cell": {"a": 4.766, "b": 10.827, "c": 12.526}, "sites": [["Ba", "4c", 0, 0.2281, 0.25], ["Ge", "8f", 0, 0.0564, 0.6474], ["Ge", "8f", 0, 0.2515, 0.5374], ["Ge", "8f", 0, 0.4762, 0.5987]], "relaxed_in": "r²SCAN", "starting_structure": "a measured one from the Crystallography Open Database"}, "values": {"plasma_frequency_eV": 4.4, "rms_fermi_velocity_1e5_m_per_s": 7.22, "resistivity_times_mean_free_path_1e-16_ohm_m2": 21.4, "lowest_plasma_frequency_eV": 1.57, "highest_plasma_frequency_eV": 7.28, "resistivity_times_mean_free_path_along_best_axis_1e-16_ohm_m2": 8.38, "resistivity_times_mean_free_path_along_worst_axis_1e-16_ohm_m2": 97.6}, "ground_state": {"method": "r²SCAN", "program": "dft", "energy_above_hull_meV_per_atom": 91, "magnetic_order": "none"}, "notes_on_the_results": {"notes": ["The plasma frequency is 7.28 eV along a, 1.60 along c and 1.57 along b, with a root mean square of 4.40.", "The resistivity times λ is 8.38 × 10⁻¹⁶ Ω m² along a, 91.9 along b and 97.6 along c, with a harmonic mean of 21.4.", "Its free electrons move almost only along one direction. Such a metal often opens a gap by a Peierls distortion, which needs a larger cell or less symmetry than the relaxation allows."]}, "run_times": {"this_property": ["r²SCAN single point with band energies, 3 runs (14 atoms, 128 k-points): from 11 s (bands at 59 k-points) to 19 s (bands at 320 k-points) on 16 vCPUs (AMD EPYC), summing to 44 s.", "BoltzTraP2, band interpolation and Boltzmann transport, 2 runs (14 atoms, 6 bands): 3 s (59 irreducible k-points) and 3 s (124 irreducible k-points) on 4 vCPUs (Intel Xeon).", "Together these used 12 vCPU-minutes."]}}